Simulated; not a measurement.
{"material": "Zr₂Cu on c-BN(110)", "family": "contacts to nitride semiconductors", "design": {"semiconductor": "c-BN", "face": "(110)", "contact": "Zr2Cu"}, "name": "Zr₂Cu on c-BN(110)", "semiconductor": "c-BN", "semiconductor_face": "(110)", "contact": "Zr2Cu", "contact_structure": "relaxed from COD 1524981", "contact_space_group": "I4/mmm", "spin": "none, so any magnetic order is left out", "terminating_element": null, "segregated_element": null, "method": "Periodic cells of alternating semiconductor and contact, each with two interfaces and its own orientation of the contact, which takes the strain. The learned potential PET-MAD chose each cell's endings and arrangement. Our DFT code then relaxed all but the semiconductor's middle in r²SCAN (PAW, 480 eV). A barrier joins r²SCAN's Fermi level to the bulk's HSE06 band edges through the electrostatic potential in that middle, with spin–orbit coupling in the valence edge. It and the interface energy are means of the cell's two interfaces. The interface energy is against the bulk semiconductor and the strained contact, whose strain energy is the learned potential's, at the chemical potentials given, which are in the middle of any range that is left free, and against the pure element for any added atoms. That with no reservoir has each cell at the potentials that favour it least, of those that the two crystals allow. A relaxation has settled once its forces are under 0.12 eV/Å and the next step promises under 0.03 eV, or once they are under 0.35 eV/Å and two steps have gained under 0.03 eV.", "check_against_measurements": {"summary": "This method failed its comparison with measurements on such contacts. Against published electron barriers of 13 contacts on GaN and AlN, it was 1.16 eV off (root mean square), though studies of n-type and p-type layers differ by more than that among themselves. Within one study, the difference between two contacts was 1.00 eV off, which is worse than the 0.42 eV of predicting none. AlGaN₂, BN, most compounds and interface energies are unchecked. That comparison came before the search was made to favour stoichiometric faces, and a rerun of most of its cases was still worse than predicting none. The calculated gaps of GaN and AlN are 3.15 and 5.61 eV, against a measured 3.43 (Liu et al., MRS Proceedings) and 6.02 (Physical Review B 82, 075208, 2010). So these values are this method's, and aren't known to be a real contact's.", "properties": {}}, "notes": ["every interface is clean and at 0 K; the search lets the outer 3 to 4 Å of each crystal mix, which for a reactive metal can take up most or all of the contact, as that may be only 11 Å thick", "the search is short and can miss the lowest arrangement, and the barriers have no image lowering or band bending", "the k-mesh is shifted to leave out the zone's centre, so states at a band's very edge aren't sampled; a negative barrier means that the Fermi level lies in the band, and its size is rough", "VASP supplied the band edges' small steps from the k-mesh to the true extrema, and the spin–orbit shift", "in choosing the cells, any more or less N than a stoichiometric face has was priced at whichever end of the semiconductor's range of chemical potentials favours it least"], "caution": "Some of these results are doubtful; see the notes after them.", "electron_barrier_eV": 3.24, "hole_barrier_eV": 2.55, "hse06_band_gap_eV": 5.78, "interface_energy_J_per_m2": 1.91, "interface_energy_with_no_reservoir_J_per_m2": 2.54, "values_are": "means over the cells", "cells_without_a_result": 0, "barrier_standard_error_eV": 0.16, "barrier_standard_error_is": "from the 0.27 eV by which such a contact's cells usually scatter", "chemical_potentials_against_the_elements_eV": {"B": -1.32, "N": -1.32, "Zr": -0.1, "Cu": -0.2}, "cells": [{"contact_face": "(101)", "contact_strains_percent": [4.3, -5.5], "area_angstrom2": 36.9, "formula": "B51Cu8N54Zr20", "electron_barrier_eV": 3.48, "hole_barrier_eV": 2.3, "interface_energy_J_per_m2": 1.28, "rough_electron_barriers_at_the_semiconductors_upper_and_lower_faces_from_the_field_in_its_middle_eV": [3.73, 3.23], "k_mesh": [4, 4, 1], "largest_force_eV_per_angstrom": 0.229, "relaxation_settled": true, "thickest_mixed_layer_angstrom": 0.0, "contact_atoms": 28, "contact_atoms_over_3.6_angstrom_from_the_semiconductors": 16, "structure_from_the_learned_potential": {"lattice_angstrom": [[5.11, 3.613, 0.0], [-5.11, 3.613, 0.0], [-2.489, 0.743, 31.888]], "species": ["Zr", "Zr", "Cu", "Cu", "Zr", "Zr", "Zr", "Zr", "N", "N", "B", "N", "B", "B", "N", "N", "N", "B", "B", "B", "B", "B", "N", "N", "N", "N", "B", "N", "B", "B", "N", "N", "B", "B", "N", "N", "N", "N", "N", "B", "B", "B", "B", "N", "N", "N", "N", "B", "B", "B", "B", "N", "N", "N", "N", "B", "B", "B", "B", "N", "N", "N", "N", "B", "B", "B", "B", "N", "N", "N", "N", "B", "B", "B", "B", "N", "N", "N", "N", "B", "B", "B", "B", "N", "N", "N", "N", "B", "B", "B", "B", "B", "N", "B", "N", "N", "N", "B", "B", "N", "N", "B", "N", "B", "N", "B", "B", "B", "B", "N", "N", "N", "N", "Zr", "Zr", "Zr", "Zr", "Cu", "Cu", "Zr", "Zr", "Zr", "Zr", "Cu", "Cu", "Zr", "Zr", "Zr", "Zr", "Cu", "Cu", "Zr", "Zr"], "cartesian_positions_angstrom": [[-2.032, 5.63, -12.301], [-4.402, 3.726, -12.013], [3.295, 4.437, -11.14], [0.244, 2.53, -11.009], [0.051, 5.006, -10.218], [-2.375, 2.807, -9.202], [2.393, 2.691, -9.103], [-0.023, 0.825, -8.839], [1.265, 4.577, -8.391], [-1.232, 4.597, -8.392], [0.009, 3.735, -8.214], [0.01, 2.701, -7.052], [1.267, 5.446, -7.05], [-1.24, 5.446, -7.029], [0.009, 6.348, -7.018], [-2.574, 2.677, -6.986], [2.59, 2.668, -6.958], [-1.312, 1.895, -6.93], [1.324, 1.879, -6.925], [-2.563, 3.609, -5.762], [-5.105, 3.599, -5.766], [2.562, 3.614, -5.753], [1.275, 4.508, -5.758], [-1.27, 0.896, -5.757], [1.272, 0.897, -5.748], [-1.266, 4.492, -5.754], [0.01, 3.638, -5.684], [0.002, 2.702, -4.469], [1.28, 5.424, -4.466], [-1.272, 5.422, -4.465], [-2.555, 2.709, -4.472], [2.562, 2.712, -4.464], [1.287, 1.811, -4.454], [-1.28, 1.809, -4.461], [0.002, 6.326, -4.475], [1.278, 4.517, -3.194], [-1.278, 4.517, -3.194], [-1.278, 0.903, -3.194], [1.278, 0.903, -3.194], [-2.555, 3.613, -3.194], [0.0, 0.0, -3.194], [0.0, 3.613, -3.194], [2.555, 3.613, -3.194], [-2.555, 2.71, -1.916], [0.0, 6.323, -1.916], [0.0, 2.71, -1.916], [2.555, 2.71, -1.916], [-1.278, 5.42, -1.916], [1.278, 1.807, -1.916], [1.278, 5.42, -1.916], [-1.278, 1.807, -1.916], [-1.278, 4.517, -0.639], [1.278, 0.903, -0.639], [1.278, 4.517, -0.639], [-1.278, 0.903, -0.639], [-5.11, 3.613, -0.639], [2.555, 3.613, -0.639], [-2.555, 3.613, -0.639], [0.0, 3.613, -0.639], [0.0, 6.323, 0.639], [2.555, 2.71, 0.639], [-2.555, 2.71, 0.639], [0.0, 2.71, 0.639], [1.278, 1.807, 0.639], [-1.278, 1.807, 0.639], [-1.278, 5.42, 0.639], [1.278, 5.42, 0.639], [1.278, 0.903, 1.916], [-1.278, 0.903, 1.916], [-1.278, 4.517, 1.916], [1.278, 4.517, 1.916], [2.555, 3.613, 1.916], [0.0, 3.613, 1.916], [-5.11, 3.613, 1.916], [-2.555, 3.613, 1.916], [2.555, 2.71, 3.194], [0.0, 2.71, 3.194], [0.0, 6.323, 3.194], [-2.555, 2.71, 3.194], [-1.278, 1.807, 3.194], [1.278, 5.42, 3.194], [1.278, 1.807, 3.194], [-1.278, 5.42, 3.194], [1.28, 4.507, 4.469], [-1.277, 4.519, 4.46], [1.28, 0.896, 4.465], [-1.281, 0.9, 4.464], [-0.004, 3.615, 4.463], [-0.001, 0.001, 4.467], [-2.547, 3.612, 4.476], [2.56, 3.606, 4.463], [1.279, 1.812, 5.718], [2.551, 2.699, 5.74], [1.282, 5.425, 5.729], [0.012, 6.316, 5.743], [0.013, 2.707, 5.742], [-2.56, 2.698, 5.754], [-1.271, 1.796, 5.762], [-1.27, 5.412, 5.751], [3.828, 4.458, 6.968], [-1.277, 4.462, 6.954], [2.561, 3.617, 7.011], [1.28, 4.55, 7.02], [-0.006, 3.622, 7.018], [1.273, 0.937, 7.016], [-0.012, 0.004, 7.023], [-2.55, 3.622, 7.028], [1.274, 1.97, 8.168], [1.284, 5.566, 8.215], [2.502, 2.8, 8.347], [0.051, 2.81, 8.377], [0.053, 6.428, 8.371], [-2.608, 2.836, 8.398], [-1.273, 4.855, 9.096], [-1.308, 1.277, 9.119], [1.326, 3.217, 10.209], [-3.914, 3.12, 10.285], [3.691, 2.952, 11.372], [-0.154, 1.492, 11.729], [-0.373, 4.133, 12.416], [-2.597, 1.759, 12.632], [-0.332, 6.769, 13.693], [-3.046, 5.141, 13.362], [-0.506, 2.178, 14.425], [1.555, 3.922, 14.64], [-3.316, 2.787, 15.715], [-0.832, 4.564, 15.741], [3.922, 3.88, 16.606], [1.357, 2.05, 16.588], [-1.531, 2.686, 17.805], [1.401, 4.608, 17.783], [-4.077, 3.467, 18.869], [-1.505, 5.26, 18.746]]}, "structure_relaxed_in_r2scan": {"lattice_angstrom": [[5.11, 3.613, 0.0], [-5.11, 3.613, 0.0], [-2.652, 0.568, 31.835]], "species": ["Zr", "Zr", "Cu", "Cu", "Zr", "Zr", "Zr", "Zr", "N", "N", "B", "N", "B", "B", "N", "N", "N", "B", "B", "B", "B", "B", "N", "N", "N", "N", "B", "N", "B", "B", "N", "N", "B", "B", "N", "N", "N", "N", "N", "B", "B", "B", "B", "N", "N", "N", "N", "B", "B", "B", "B", "N", "N", "N", "N", "B", "B", "B", "B", "N", "N", "N", "N", "B", "B", "B", "B", "N", "N", "N", "N", "B", "B", "B", "B", "N", "N", "N", "N", "B", "B", "B", "B", "N", "N", "N", "N", "B", "B", "B", "B", "B", "N", "B", "N", "N", "N", "B", "B", "N", "N", "B", "N", "B", "N", "B", "B", "B", "B", "N", "N", "N", "N", "Zr", "Zr", "Zr", "Zr", "Cu", "Cu", "Zr", "Zr", "Zr", "Zr", "Cu", "Cu", "Zr", "Zr", "Zr", "Zr", "Cu", "Cu", "Zr", "Zr"], "cartesian_positions_angstrom": [[-2.01, 5.782, -12.346], [-4.336, 3.776, -11.939], [3.349, 4.614, -11.156], [0.321, 2.521, -10.883], [0.028, 4.996, -10.219], [-2.428, 2.885, -9.145], [2.456, 2.876, -9.077], [-0.004, 0.871, -8.841], [1.256, 4.581, -8.376], [-1.238, 4.605, -8.398], [0.007, 3.724, -8.209], [-0.003, 2.678, -7.061], [1.252, 5.455, -7.045], [-1.246, 5.452, -7.034], [-0.001, 6.362, -7.029], [-2.571, 2.682, -6.984], [2.573, 2.671, -6.952], [-1.337, 1.864, -6.944], [1.329, 1.868, -6.929], [-2.556, 3.618, -5.768], [-5.109, 3.609, -5.777], [2.557, 3.619, -5.749], [1.27, 4.506, -5.752], [-1.28, 0.899, -5.753], [1.279, 0.898, -5.752], [-1.266, 4.5, -5.76], [0.001, 3.644, -5.687], [0.0, 2.698, -4.469], [1.276, 5.432, -4.468], [-1.274, 5.424, -4.472], [-2.553, 2.715, -4.474], [2.554, 2.706, -4.464], [1.284, 1.806, -4.46], [-1.287, 1.809, -4.462], [-0.003, 6.328, -4.475], [1.278, 4.517, -3.194], [-1.278, 4.517, -3.194], [-1.278, 0.903, -3.194], [1.278, 0.903, -3.194], [-2.555, 3.613, -3.194], [0.0, 0.0, -3.194], [0.0, 3.613, -3.194], [2.555, 3.613, -3.194], [-2.555, 2.71, -1.916], [0.0, 6.323, -1.916], [0.0, 2.71, -1.916], [2.555, 2.71, -1.916], [-1.278, 5.42, -1.916], [1.278, 1.807, -1.916], [1.278, 5.42, -1.916], [-1.278, 1.807, -1.916], [-1.278, 4.517, -0.639], [1.278, 0.903, -0.639], [1.278, 4.517, -0.639], [-1.278, 0.903, -0.639], [-5.11, 3.613, -0.639], [2.555, 3.613, -0.639], [-2.555, 3.613, -0.639], [0.0, 3.613, -0.639], [0.0, 6.323, 0.639], [2.555, 2.71, 0.639], [-2.555, 2.71, 0.639], [0.0, 2.71, 0.639], [1.278, 1.807, 0.639], [-1.278, 1.807, 0.639], [-1.278, 5.42, 0.639], [1.278, 5.42, 0.639], [1.278, 0.903, 1.916], [-1.278, 0.903, 1.916], [-1.278, 4.517, 1.916], [1.278, 4.517, 1.916], [2.555, 3.613, 1.916], [0.0, 3.613, 1.916], [-5.11, 3.613, 1.916], [-2.555, 3.613, 1.916], [2.555, 2.71, 3.194], [0.0, 2.71, 3.194], [0.0, 6.323, 3.194], [-2.555, 2.71, 3.194], [-1.278, 1.807, 3.194], [1.278, 5.42, 3.194], [1.278, 1.807, 3.194], [-1.278, 5.42, 3.194], [1.276, 4.518, 4.466], [-1.276, 4.522, 4.466], [1.281, 0.902, 4.468], [-1.28, 0.908, 4.466], [-0.004, 3.619, 4.466], [-0.003, 0.006, 4.473], [-2.549, 3.616, 4.473], [2.556, 3.62, 4.466], [1.277, 1.82, 5.718], [2.547, 2.709, 5.743], [1.282, 5.435, 5.735], [0.014, 6.324, 5.752], [0.011, 2.71, 5.742], [-2.561, 2.711, 5.754], [-1.278, 1.81, 5.762], [-1.271, 5.424, 5.762], [3.821, 4.471, 6.965], [-1.273, 4.47, 6.958], [2.561, 3.634, 7.003], [1.28, 4.558, 7.022], [-0.009, 3.64, 7.001], [1.276, 0.948, 7.027], [-0.016, 0.018, 7.034], [-2.544, 3.632, 7.04], [1.269, 2.029, 8.093], [1.282, 5.54, 8.244], [2.497, 2.78, 8.387], [0.064, 2.817, 8.378], [0.042, 6.444, 8.386], [-2.603, 2.861, 8.417], [-1.23, 4.829, 9.079], [-1.275, 1.258, 9.084], [1.353, 3.325, 10.266], [-3.886, 2.963, 10.363], [3.699, 2.845, 11.391], [-0.288, 1.49, 11.606], [-0.436, 4.094, 12.487], [-2.674, 1.694, 12.754], [-0.595, 6.808, 13.779], [-3.185, 5.027, 13.205], [-0.513, 2.141, 14.461], [1.504, 3.791, 14.678], [-3.465, 2.759, 15.677], [-0.904, 4.518, 15.734], [3.834, 3.871, 16.737], [1.322, 1.989, 16.561], [-1.694, 2.701, 17.76], [1.362, 4.632, 17.813], [-4.101, 3.516, 18.894], [-1.538, 5.237, 18.767]]}}, {"contact_face": "(103)", "contact_strains_percent": [2.4, -5.2], "area_angstrom2": 46.2, "formula": "B78Cu12N79Zr24", "electron_barrier_eV": 3.0, "hole_barrier_eV": 2.78, "interface_energy_J_per_m2": 2.29, "rough_electron_barriers_at_the_semiconductors_upper_and_lower_faces_from_the_field_in_its_middle_eV": [3.13, 2.88], "k_mesh": [4, 4, 1], "largest_force_eV_per_angstrom": 0.307, "relaxation_settled": true, "thickest_mixed_layer_angstrom": 0.0, "contact_atoms": 36, "contact_atoms_over_3.6_angstrom_from_the_semiconductors": 23, "structure_from_the_learned_potential": {"lattice_angstrom": [[-5.11, 3.613, 0.0], [-2.555, -7.227, 0.0], [0.124, 0.314, 35.228]], "species": ["Zr", "Zr", "Cu", "Cu", "Zr", "Zr", "Zr", "Zr", "Zr", "Cu", "Zr", "Cu", "N", "N", "N", "B", "B", "N", "B", "N", "B", "B", "N", "N", "N", "B", "B", "B", "B", "N", "N", "B", "N", "N", "N", "B", "N", "B", "B", "B", "N", "B", "N", "B", "B", "B", "N", "N", "B", "N", "N", "B", "B", "N", "N", "N", "B", "B", "B", "N", "B", "N", "N", "N", "N", "N", "N", "B", "B", "B", "B", "B", "N", "N", "N", "N", "N", "B", "B", "B", "B", "B", "N", "N", "N", "N", "N", "B", "B", "B", "B", "B", "N", "N", "N", "N", "N", "B", "B", "B", "B", "B", "N", "N", "N", "N", "N", "B", "B", "B", "B", "B", "N", "N", "N", "N", "N", "B", "B", "B", "B", "B", "B", "N", "B", "B", "N", "N", "N", "B", "N", "B", "B", "N", "B", "N", "N", "N", "B", "B", "N", "B", "B", "N", "B", "B", "N", "B", "N", "N", "B", "N", "B", "N", "B", "N", "N", "B", "B", "N", "N", "B", "B", "B", "N", "N", "B", "N", "N", "Zr", "Zr", "Zr", "Cu", "Zr", "Cu", "Cu", "Zr", "Zr", "Cu", "Zr", "Zr", "Zr", "Zr", "Cu", "Cu", "Zr", "Zr", "Zr", "Zr", "Cu", "Cu", "Zr", "Zr"], "cartesian_positions_angstrom": [[-4.062, -6.012, -14.237], [-6.652, -4.154, -14.164], [-1.324, -1.776, -13.906], [-4.028, 0.268, -13.91], [-6.5, -0.996, -13.893], [-3.902, -2.77, -13.909], [-4.996, -4.774, -11.603], [-2.49, -0.648, -11.604], [-5.132, 1.052, -11.527], [-4.942, -1.898, -11.558], [-2.458, -6.432, -11.471], [-2.669, -3.366, -11.382], [-5.12, 2.676, -9.624], [-2.551, -4.61, -9.628], [-5.096, -0.9, -9.586], [-1.311, -1.732, -9.507], [-3.814, 1.865, -9.505], [-5.097, -4.55, -9.491], [-3.844, -5.404, -9.484], [-2.575, -0.919, -9.476], [-6.35, -1.702, -9.478], [-3.839, -1.693, -9.438], [-3.834, -2.739, -8.329], [-1.296, -2.735, -8.33], [-6.373, -2.729, -8.328], [-2.559, -3.624, -8.322], [-2.546, -7.24, -8.311], [-5.105, -3.62, -8.291], [-5.114, 0.02, -8.295], [-1.276, 0.86, -8.29], [-3.831, 0.888, -8.292], [-2.56, 0.003, -8.254], [-2.558, -4.521, -7.044], [-5.108, 2.705, -7.032], [-5.112, -0.91, -7.029], [-1.28, -1.813, -7.011], [-5.11, -4.516, -7.013], [-6.392, -1.812, -7.01], [-3.833, -5.427, -7.0], [-3.825, -1.806, -6.999], [-2.554, -0.911, -7.008], [-3.829, 1.807, -7.006], [-6.392, -2.718, -5.752], [-2.558, -7.232, -5.737], [-5.108, 0.002, -5.74], [-2.554, -3.613, -5.744], [-3.834, -2.711, -5.75], [-1.272, -2.71, -5.748], [-5.107, -3.615, -5.736], [-3.839, 0.906, -5.745], [-3.826, -6.326, -5.74], [-2.556, -0.0, -5.734], [-6.385, -1.803, -4.469], [-5.11, -0.898, -4.479], [-5.113, 2.712, -4.471], [-2.556, -4.517, -4.473], [-3.833, -1.802, -4.465], [-1.274, -1.806, -4.458], [-3.836, 1.81, -4.462], [-5.11, -4.516, -4.47], [-3.831, -5.42, -4.461], [-2.552, -0.903, -4.463], [-3.832, -2.71, -3.194], [-3.832, 0.903, -3.194], [-1.278, -2.71, -3.194], [-3.832, -6.323, -3.194], [-6.387, -2.71, -3.194], [-2.555, 0.0, -3.194], [-5.11, -3.613, -3.194], [0.0, 0.0, -3.194], [-2.555, -3.613, -3.194], [-5.11, 0.0, -3.194], [-2.555, -0.903, -1.916], [-5.11, -4.517, -1.916], [-5.11, 2.71, -1.916], [-2.555, -4.517, -1.916], [-5.11, -0.903, -1.916], [-3.832, -5.42, -1.916], [-3.832, -1.807, -1.916], [-6.387, -1.807, -1.916], [-1.278, -1.807, -1.916], [-3.832, 1.807, -1.916], [-3.832, -6.323, -0.639], [-3.832, -2.71, -0.639], [-6.387, -2.71, -0.639], [-1.278, -2.71, -0.639], [-3.832, 0.903, -0.639], [-2.555, -3.613, -0.639], [-2.555, 0.0, -0.639], [-5.11, 0.0, -0.639], [-2.555, -7.227, -0.639], [-5.11, -3.613, -0.639], [-2.555, -4.517, 0.639], [-2.555, -0.903, 0.639], [-5.11, -0.903, 0.639], [-5.11, 2.71, 0.639], [-5.11, -4.517, 0.639], [-1.278, -1.807, 0.639], [-3.832, -5.42, 0.639], [-3.832, 1.807, 0.639], [-6.387, -1.807, 0.639], [-3.832, -1.807, 0.639], [-1.278, -2.71, 1.916], [-3.832, -6.323, 1.916], [-3.832, 0.903, 1.916], [-6.387, -2.71, 1.916], [-3.832, -2.71, 1.916], [-2.555, -7.227, 1.916], [-2.555, -3.613, 1.916], [-5.11, -3.613, 1.916], [-5.11, 0.0, 1.916], [-2.555, 0.0, 1.916], [-5.11, 2.71, 3.194], [-2.555, -4.517, 3.194], [-5.11, -4.517, 3.194], [-5.11, -0.903, 3.194], [-2.555, -0.903, 3.194], [-6.387, -1.807, 3.194], [-1.278, -1.807, 3.194], [-3.832, -1.807, 3.194], [-3.832, 1.807, 3.194], [-3.832, -5.42, 3.194], [-2.559, -7.222, 4.455], [-3.839, -6.326, 4.465], [-5.103, -3.606, 4.462], [-2.557, -3.612, 4.459], [-1.28, -2.71, 4.478], [-6.389, -2.714, 4.47], [-3.829, -2.704, 4.467], [-5.114, -0.004, 4.465], [-3.831, 0.896, 4.473], [-2.552, -0.009, 4.47], [-3.83, 1.816, 5.709], [-5.109, 2.704, 5.74], [-3.831, -5.42, 5.725], [-5.111, -4.513, 5.745], [-2.556, -4.517, 5.739], [-5.114, -0.902, 5.738], [-6.386, -1.801, 5.728], [-3.837, -1.805, 5.74], [-2.557, -0.907, 5.76], [-1.281, -1.81, 5.754], [-2.556, -7.215, 6.966], [-3.816, -6.34, 7.001], [-2.56, -3.614, 7.005], [-2.535, -0.007, 7.023], [-6.401, -2.721, 7.015], [-5.106, -3.603, 7.022], [-3.825, -2.718, 7.034], [-3.842, 0.883, 7.042], [-5.128, -0.02, 7.03], [-1.282, -2.71, 7.049], [-3.82, 1.963, 8.043], [-5.102, -0.96, 8.232], [-3.841, -5.438, 8.257], [-5.119, -4.594, 8.274], [-2.584, -4.513, 8.278], [-6.392, -1.797, 8.282], [-3.834, -1.802, 8.312], [-2.546, -0.888, 8.324], [-5.087, 2.668, 8.336], [-1.256, -1.858, 8.373], [-2.591, -3.532, 9.49], [-7.626, -3.52, 9.504], [-3.845, -6.336, 9.536], [-6.465, -2.58, 9.614], [-2.442, -0.063, 9.624], [-1.31, -2.715, 9.636], [-3.782, -2.585, 9.648], [-5.17, -0.728, 10.416], [-5.119, -4.031, 10.496], [-2.684, -5.739, 11.463], [-4.859, 2.25, 11.584], [-2.446, -2.285, 11.494], [-3.031, 0.322, 11.572], [-5.536, 0.281, 13.12], [-3.252, 1.733, 13.759], [-5.616, -2.442, 13.638], [-3.346, -1.075, 13.84], [-0.792, -0.186, 13.86], [-3.006, -4.15, 14.118], [-4.478, -0.128, 16.135], [-1.863, -1.939, 16.188], [-1.671, -5.129, 16.26], [-4.434, -2.968, 16.158], [-4.236, 3.014, 16.396], [-1.728, 1.208, 16.435], [-5.414, -2.001, 18.653], [-2.87, -3.82, 18.561], [-2.779, -6.747, 18.679], [-5.404, -4.9, 18.745], [-5.32, 1.165, 18.859], [-2.753, -0.634, 18.863]]}, "structure_relaxed_in_r2scan": {"lattice_angstrom": [[-5.11, 3.613, 0.0], [-2.555, -7.227, 0.0], [0.242, 0.525, 35.137]], "species": ["Zr", "Zr", "Cu", "Cu", "Zr", "Zr", "Zr", "Zr", "Zr", "Cu", "Zr", "Cu", "N", "N", "N", "B", "B", "N", "B", "N", "B", "B", "N", "N", "N", "B", "B", "B", "B", "N", "N", "B", "N", "N", "N", "B", "N", "B", "B", "B", "N", "B", "N", "B", "B", "B", "N", "N", "B", "N", "N", "B", "B", "N", "N", "N", "B", "B", "B", "N", "B", "N", "N", "N", "N", "N", "N", "B", "B", "B", "B", "B", "N", "N", "N", "N", "N", "B", "B", "B", "B", "B", "N", "N", "N", "N", "N", "B", "B", "B", "B", "B", "N", "N", "N", "N", "N", "B", "B", "B", "B", "B", "N", "N", "N", "N", "N", "B", "B", "B", "B", "B", "N", "N", "N", "N", "N", "B", "B", "B", "B", "B", "B", "N", "B", "B", "N", "N", "N", "B", "N", "B", "B", "N", "B", "N", "N", "N", "B", "B", "N", "B", "B", "N", "B", "B", "N", "B", "N", "N", "B", "N", "B", "N", "B", "N", "N", "B", "B", "N", "N", "B", "B", "B", "N", "N", "B", "N", "N", "Zr", "Zr", "Zr", "Cu", "Zr", "Cu", "Cu", "Zr", "Zr", "Cu", "Zr", "Zr", "Zr", "Zr", "Cu", "Cu", "Zr", "Zr", "Zr", "Zr", "Cu", "Cu", "Zr", "Zr"], "cartesian_positions_angstrom": [[-4.125, -6.022, -14.213], [-6.722, -4.181, -14.082], [-1.403, -1.795, -13.856], [-4.107, 0.224, -13.868], [-6.576, -0.986, -13.853], [-3.969, -2.767, -13.899], [-4.999, -4.684, -11.6], [-2.556, -0.575, -11.594], [-5.162, 1.082, -11.494], [-4.961, -1.826, -11.509], [-2.496, -6.37, -11.426], [-2.694, -3.269, -11.271], [-5.127, 2.668, -9.635], [-2.562, -4.595, -9.623], [-5.103, -0.877, -9.578], [-1.345, -1.725, -9.522], [-3.808, 1.874, -9.513], [-5.11, -4.525, -9.488], [-3.864, -5.392, -9.491], [-2.582, -0.891, -9.477], [-6.353, -1.678, -9.477], [-3.835, -1.702, -9.488], [-3.839, -2.713, -8.326], [-1.299, -2.712, -8.316], [-6.388, -2.708, -8.32], [-2.566, -3.609, -8.32], [-2.562, -7.229, -8.324], [-5.11, -3.596, -8.303], [-5.111, 0.042, -8.306], [-1.283, 0.884, -8.287], [-3.836, 0.918, -8.292], [-2.57, 0.025, -8.276], [-2.559, -4.521, -7.037], [-5.116, 2.705, -7.038], [-5.117, -0.903, -7.03], [-1.291, -1.806, -7.01], [-5.113, -4.51, -7.011], [-6.393, -1.805, -7.015], [-3.838, -5.42, -7.006], [-3.837, -1.802, -7.014], [-2.565, -0.902, -7.005], [-3.835, 1.815, -7.01], [-6.397, -2.717, -5.75], [-2.564, -7.232, -5.749], [-5.108, -0.001, -5.745], [-2.558, -3.61, -5.752], [-3.84, -2.713, -5.748], [-1.276, -2.716, -5.742], [-5.116, -3.617, -5.741], [-3.835, 0.903, -5.74], [-3.838, -6.329, -5.738], [-2.562, -0.006, -5.734], [-6.39, -1.811, -4.47], [-5.115, -0.907, -4.472], [-5.117, 2.707, -4.472], [-2.553, -4.517, -4.476], [-3.836, -1.809, -4.467], [-1.283, -1.807, -4.465], [-3.837, 1.808, -4.466], [-5.112, -4.518, -4.467], [-3.833, -5.419, -4.465], [-2.56, -0.906, -4.463], [-3.832, -2.71, -3.194], [-3.832, 0.903, -3.194], [-1.278, -2.71, -3.194], [-3.832, -6.323, -3.194], [-6.387, -2.71, -3.194], [-2.555, 0.0, -3.194], [-5.11, -3.613, -3.194], [0.0, 0.0, -3.194], [-2.555, -3.613, -3.194], [-5.11, 0.0, -3.194], [-2.555, -0.903, -1.916], [-5.11, -4.517, -1.916], [-5.11, 2.71, -1.916], [-2.555, -4.517, -1.916], [-5.11, -0.903, -1.916], [-3.832, -5.42, -1.916], [-3.832, -1.807, -1.916], [-6.387, -1.807, -1.916], [-1.278, -1.807, -1.916], [-3.832, 1.807, -1.916], [-3.832, -6.323, -0.639], [-3.832, -2.71, -0.639], [-6.387, -2.71, -0.639], [-1.278, -2.71, -0.639], [-3.832, 0.903, -0.639], [-2.555, -3.613, -0.639], [-2.555, 0.0, -0.639], [-5.11, 0.0, -0.639], [-2.555, -7.227, -0.639], [-5.11, -3.613, -0.639], [-2.555, -4.517, 0.639], [-2.555, -0.903, 0.639], [-5.11, -0.903, 0.639], [-5.11, 2.71, 0.639], [-5.11, -4.517, 0.639], [-1.278, -1.807, 0.639], [-3.832, -5.42, 0.639], [-3.832, 1.807, 0.639], [-6.387, -1.807, 0.639], [-3.832, -1.807, 0.639], [-1.278, -2.71, 1.916], [-3.832, -6.323, 1.916], [-3.832, 0.903, 1.916], [-6.387, -2.71, 1.916], [-3.832, -2.71, 1.916], [-2.555, -7.227, 1.916], [-2.555, -3.613, 1.916], [-5.11, -3.613, 1.916], [-5.11, 0.0, 1.916], [-2.555, 0.0, 1.916], [-5.11, 2.71, 3.194], [-2.555, -4.517, 3.194], [-5.11, -4.517, 3.194], [-5.11, -0.903, 3.194], [-2.555, -0.903, 3.194], [-6.387, -1.807, 3.194], [-1.278, -1.807, 3.194], [-3.832, -1.807, 3.194], [-3.832, 1.807, 3.194], [-3.832, -5.42, 3.194], [-2.555, -7.222, 4.461], [-3.828, -6.32, 4.468], [-5.107, -3.604, 4.465], [-2.553, -3.608, 4.467], [-1.28, -2.702, 4.477], [-6.39, -2.709, 4.47], [-3.829, -2.706, 4.47], [-5.114, 0.005, 4.47], [-3.83, 0.906, 4.473], [-2.551, 0.004, 4.47], [-3.824, 1.819, 5.727], [-5.102, 2.711, 5.743], [-3.829, -5.408, 5.734], [-5.108, -4.502, 5.744], [-2.553, -4.507, 5.74], [-5.11, -0.895, 5.74], [-6.386, -1.796, 5.741], [-3.834, -1.798, 5.745], [-2.55, -0.897, 5.756], [-1.272, -1.805, 5.763], [-2.551, -7.208, 6.999], [-3.818, -6.325, 7.0], [-2.559, -3.592, 7.017], [-2.538, 0.008, 7.035], [-6.397, -2.704, 7.02], [-5.107, -3.584, 7.036], [-3.824, -2.702, 7.018], [-3.838, 0.899, 7.039], [-5.123, -0.002, 7.046], [-1.276, -2.695, 7.048], [-3.818, 1.942, 8.106], [-5.107, -0.94, 8.234], [-3.843, -5.41, 8.266], [-5.124, -4.562, 8.266], [-2.588, -4.486, 8.282], [-6.398, -1.773, 8.291], [-3.839, -1.782, 8.305], [-2.554, -0.865, 8.327], [-5.093, 2.701, 8.336], [-1.266, -1.824, 8.376], [-2.594, -3.54, 9.512], [-7.621, -3.532, 9.556], [-3.863, -6.295, 9.543], [-6.468, -2.549, 9.612], [-2.462, -0.011, 9.602], [-1.322, -2.689, 9.639], [-3.788, -2.567, 9.631], [-5.184, -0.652, 10.378], [-5.097, -4.025, 10.44], [-2.672, -5.78, 11.471], [-4.88, 2.225, 11.399], [-2.468, -2.223, 11.499], [-3.054, 0.374, 11.506], [-5.484, 0.335, 13.028], [-3.23, 1.806, 13.69], [-5.607, -2.404, 13.7], [-3.373, -0.974, 13.785], [-0.801, -0.234, 13.84], [-2.929, -4.091, 14.118], [-4.503, -0.038, 16.079], [-1.915, -1.893, 16.195], [-1.658, -5.11, 16.272], [-4.467, -2.962, 16.185], [-4.263, 3.053, 16.335], [-1.72, 1.288, 16.406], [-5.365, -1.799, 18.636], [-2.855, -3.673, 18.558], [-2.684, -6.616, 18.618], [-5.409, -4.634, 18.684], [-5.264, 1.316, 18.823], [-2.694, -0.467, 18.834]]}}, {"contact_face": "(001)", "contact_strains_percent": [6.5, 0.4], "area_angstrom2": 55.4, "formula": "B95Cu10N98Zr30", "electron_barrier_eV": 3.23, "hole_barrier_eV": 2.56, "interface_energy_J_per_m2": 2.15, "rough_electron_barriers_at_the_semiconductors_upper_and_lower_faces_from_the_field_in_its_middle_eV": [3.58, 2.87], "k_mesh": [4, 4, 1], "largest_force_eV_per_angstrom": 0.144, "relaxation_settled": true, "thickest_mixed_layer_angstrom": 0.7, "contact_atoms": 40, "contact_atoms_over_3.6_angstrom_from_the_semiconductors": 28, "structure_from_the_learned_potential": {"lattice_angstrom": [[0.0, 7.227, 0.0], [-7.665, 0.0, 0.0], [-1.699, -2.856, 35.71]], "species": ["Zr", "Zr", "Zr", "Zr", "Zr", "Zr", "Zr", "Zr", "Zr", "Zr", "N", "B", "N", "N", "N", "N", "N", "N", "B", "B", "B", "B", "B", "N", "B", "B", "N", "N", "N", "B", "B", "N", "B", "N", "B", "N", "B", "N", "N", "N", "N", "B", "B", "B", "N", "B", "B", "B", "N", "B", "B", "B", "N", "N", "N", "B", "B", "N", "N", "B", "N", "N", "B", "B", "N", "N", "B", "B", "N", "B", "N", "N", "N", "N", "N", "N", "N", "B", "B", "B", "B", "B", "B", "N", "N", "N", "N", "N", "N", "B", "B", "B", "B", "B", "B", "N", "N", "N", "N", "N", "N", "B", "B", "B", "B", "B", "B", "N", "N", "N", "N", "N", "N", "B", "B", "B", "B", "B", "B", "N", "N", "N", "N", "N", "N", "B", "B", "B", "B", "B", "B", "N", "N", "N", "N", "N", "N", "B", "B", "B", "B", "B", "B", "N", "N", "N", "B", "N", "B", "B", "B", "N", "B", "N", "B", "N", "N", "B", "N", "B", "N", "B", "N", "N", "B", "B", "B", "B", "N", "B", "N", "B", "B", "N", "N", "B", "N", "N", "B", "B", "B", "B", "N", "N", "B", "N", "N", "N", "N", "B", "B", "B", "B", "B", "N", "B", "N", "N", "B", "N", "N", "N", "Zr", "N", "Zr", "Zr", "Zr", "Zr", "Zr", "Zr", "Zr", "Zr", "Zr", "Cu", "Cu", "Cu", "Cu", "Cu", "Zr", "Zr", "Zr", "Zr", "Zr", "Zr", "Zr", "Zr", "Zr", "Zr", "Cu", "Cu", "Cu", "Cu", "Cu"], "cartesian_positions_angstrom": [[-0.313, 0.588, -13.749], [-3.423, 6.307, -13.707], [-1.892, 3.486, -13.712], [-4.878, 2.045, -13.645], [-6.363, 4.931, -13.579], [-2.569, 1.211, -11.629], [-0.986, 5.775, -11.65], [-7.338, 2.768, -11.576], [-5.786, 7.127, -11.489], [-4.28, 3.9, -11.365], [-6.379, 4.832, -11.168], [-6.389, 5.42, -9.639], [-2.59, 2.651, -9.589], [-2.513, 6.305, -9.597], [-5.106, 2.709, -9.543], [0.007, 6.291, -9.559], [-5.095, 6.303, -9.533], [-0.005, 2.679, -9.482], [-3.804, 5.543, -9.461], [-6.377, 1.86, -9.474], [-1.274, 1.897, -9.472], [-3.862, 1.898, -9.438], [-1.264, 5.545, -9.322], [-6.389, 4.496, -8.327], [-7.653, -0.002, -8.308], [-2.565, 3.603, -8.298], [-3.836, 0.874, -8.303], [-3.823, 4.51, -8.302], [-1.27, 0.883, -8.305], [-2.543, 0.017, -8.294], [-5.117, 3.621, -8.281], [-6.376, 0.871, -8.292], [-5.107, -0.018, -8.275], [-1.281, 4.483, -8.273], [-7.652, 3.606, -8.267], [-2.549, 2.699, -7.024], [-6.386, 5.414, -7.021], [-5.108, 2.71, -7.014], [-0.0, 6.318, -7.021], [-2.55, 6.324, -7.024], [-5.105, 6.31, -7.007], [-3.826, 5.423, -6.993], [-3.832, 1.807, -6.989], [-6.38, 1.801, -6.993], [-7.656, 2.704, -7.001], [-1.265, 1.803, -6.988], [-1.275, 5.42, -6.963], [-5.112, 3.616, -5.727], [-6.388, 4.519, -5.748], [-7.662, 0.003, -5.736], [-2.549, 3.611, -5.728], [-5.102, -0.005, -5.728], [-3.827, 4.513, -5.746], [-6.379, 0.894, -5.741], [-1.276, 0.901, -5.74], [-2.551, 0.006, -5.732], [-7.658, 3.611, -5.723], [-3.83, 0.9, -5.743], [-1.275, 4.512, -5.731], [-6.392, 5.426, -4.465], [-5.111, 2.708, -4.464], [-0.002, 6.328, -4.474], [-6.384, 1.807, -4.461], [-3.828, 5.424, -4.463], [-5.111, 6.316, -4.468], [-2.554, 2.705, -4.467], [-3.832, 1.81, -4.464], [-1.274, 1.809, -4.459], [-2.552, 6.323, -4.472], [-1.274, 5.424, -4.458], [-7.662, 2.707, -4.462], [-1.278, 4.517, -3.194], [-1.278, 0.903, -3.194], [-6.387, 4.517, -3.194], [-6.387, 0.903, -3.194], [-3.832, 4.517, -3.194], [-3.832, 0.903, -3.194], [0.0, 0.0, -3.194], [0.0, 3.613, -3.194], [-5.11, 0.0, -3.194], [-5.11, 3.613, -3.194], [-2.555, 0.0, -3.194], [-2.555, 3.613, -3.194], [0.0, 6.323, -1.916], [0.0, 2.71, -1.916], [-5.11, 6.323, -1.916], [-5.11, 2.71, -1.916], [-2.555, 6.323, -1.916], [-2.555, 2.71, -1.916], [-6.387, 1.807, -1.916], [-6.387, 5.42, -1.916], [-3.832, 1.807, -1.916], [-3.832, 5.42, -1.916], [-1.278, 1.807, -1.916], [-1.278, 5.42, -1.916], [-6.387, 0.903, -0.639], [-6.387, 4.517, -0.639], [-3.832, 0.903, -0.639], [-3.832, 4.517, -0.639], [-1.278, 0.903, -0.639], [-1.278, 4.517, -0.639], [-5.11, 3.613, -0.639], [-5.11, 7.227, -0.639], [-2.555, 3.613, -0.639], [-2.555, 7.227, -0.639], [0.0, 3.613, -0.639], [0.0, 7.227, -0.639], [-5.11, 2.71, 0.639], [-5.11, 6.323, 0.639], [-2.555, 2.71, 0.639], [-2.555, 6.323, 0.639], [-7.665, 2.71, 0.639], [-7.665, 6.323, 0.639], [-3.832, 5.42, 0.639], [-3.832, 1.807, 0.639], [-1.278, 5.42, 0.639], [-1.278, 1.807, 0.639], [-6.387, 5.42, 0.639], [-6.387, 1.807, 0.639], [-3.832, 4.517, 1.916], [-3.832, 0.903, 1.916], [-1.278, 4.517, 1.916], [-1.278, 0.903, 1.916], [-6.387, 4.517, 1.916], [-6.387, 0.903, 1.916], [-2.555, 0.0, 1.916], [-2.555, 3.613, 1.916], [0.0, 0.0, 1.916], [0.0, 3.613, 1.916], [-5.11, 0.0, 1.916], [-5.11, 3.613, 1.916], [-2.555, 6.323, 3.194], [-2.555, 2.71, 3.194], [0.0, 6.323, 3.194], [0.0, 2.71, 3.194], [-5.11, 6.323, 3.194], [-5.11, 2.71, 3.194], [-1.278, 1.807, 3.194], [-1.278, 5.42, 3.194], [-6.387, 1.807, 3.194], [-6.387, 5.42, 3.194], [-3.832, 1.807, 3.194], [-3.832, 5.42, 3.194], [-1.283, 4.515, 4.463], [-6.388, 0.902, 4.471], [-1.283, 0.903, 4.464], [-7.667, -0.001, 4.466], [-3.84, 0.903, 4.466], [-5.111, -0.003, 4.463], [-2.56, 3.614, 4.471], [-7.669, 3.616, 4.466], [-3.839, 4.513, 4.475], [-2.562, -0.002, 4.467], [-6.393, 4.513, 4.467], [-5.115, 3.611, 4.476], [-7.67, 6.316, 5.737], [-2.564, 6.316, 5.738], [-1.286, 1.814, 5.732], [-2.567, 2.713, 5.747], [-1.287, 5.418, 5.732], [-7.672, 2.716, 5.742], [-6.392, 1.814, 5.738], [-5.122, 6.318, 5.741], [-5.118, 2.71, 5.75], [-3.843, 1.807, 5.738], [-6.391, 5.409, 5.749], [-3.843, 5.417, 5.753], [-7.682, -0.003, 6.98], [-1.288, 0.904, 6.996], [-2.563, -0.008, 6.987], [-3.837, 0.88, 6.999], [-5.112, -0.016, 7.001], [-7.672, 3.625, 7.002], [-1.293, 4.511, 7.011], [-6.404, 0.884, 7.015], [-2.574, 3.612, 7.02], [-6.394, 4.505, 7.039], [-3.847, 4.505, 7.04], [-5.119, 3.596, 7.057], [-1.287, 1.824, 8.254], [-3.858, 1.801, 8.261], [-6.385, 1.822, 8.26], [-7.683, 6.301, 8.266], [-2.559, 6.311, 8.274], [-1.297, 5.404, 8.283], [-5.127, 2.649, 8.285], [-7.652, 2.719, 8.302], [-2.567, 2.684, 8.294], [-5.112, 6.301, 8.312], [-6.382, 5.412, 8.323], [-3.825, 5.392, 8.358], [-0.037, 0.106, 9.374], [-5.127, 0.077, 9.472], [-2.561, 0.056, 9.467], [-1.288, 0.884, 9.482], [-7.638, 3.77, 9.5], [-3.87, 0.883, 9.505], [-1.278, 4.472, 9.524], [-2.547, 3.579, 9.583], [-6.438, 0.861, 9.598], [-3.695, 4.557, 9.632], [-6.464, 4.672, 9.663], [-5.144, 3.29, 10.531], [-2.558, 2.881, 11.097], [-0.562, 1.874, 11.301], [-2.264, 5.17, 11.356], [-6.463, 6.264, 11.408], [-3.658, 0.591, 11.607], [-2.837, 2.892, 13.308], [-7.279, 4.141, 13.474], [-1.172, 7.154, 13.54], [-5.843, 1.338, 13.587], [-4.341, 5.618, 13.615], [-5.069, 3.477, 15.239], [-3.505, 0.744, 14.987], [-1.892, 4.883, 15.017], [-0.63, 2.167, 15.063], [-6.626, 6.286, 15.085], [-2.79, 2.806, 16.72], [-1.262, 7.12, 16.718], [-7.374, 4.214, 16.746], [-5.876, 1.3, 16.74], [-4.27, 5.704, 16.739], [-5.048, 3.501, 18.778], [-3.553, 0.612, 18.807], [-2.006, 4.976, 18.808], [-0.501, 2.064, 18.785], [-6.628, 6.384, 18.802], [-7.339, 4.18, 20.404], [-5.932, 1.358, 20.345], [-4.357, 5.651, 20.465], [-2.701, 2.744, 20.479], [-1.234, 7.232, 20.484]]}, "structure_relaxed_in_r2scan": {"lattice_angstrom": [[0.0, 7.227, 0.0], [-7.665, 0.0, 0.0], [-1.745, -2.826, 35.864]], "species": ["Zr", "Zr", "Zr", "Zr", "Zr", "Zr", "Zr", "Zr", "Zr", "Zr", "N", "B", "N", "N", "N", "N", "N", "N", "B", "B", "B", "B", "B", "N", "B", "B", "N", "N", "N", "B", "B", "N", "B", "N", "B", "N", "B", "N", "N", "N", "N", "B", "B", "B", "N", "B", "B", "B", "N", "B", "B", "B", "N", "N", "N", "B", "B", "N", "N", "B", "N", "N", "B", "B", "N", "N", "B", "B", "N", "B", "N", "N", "N", "N", "N", "N", "N", "B", "B", "B", "B", "B", "B", "N", "N", "N", "N", "N", "N", "B", "B", "B", "B", "B", "B", "N", "N", "N", "N", "N", "N", "B", "B", "B", "B", "B", "B", "N", "N", "N", "N", "N", "N", "B", "B", "B", "B", "B", "B", "N", "N", "N", "N", "N", "N", "B", "B", "B", "B", "B", "B", "N", "N", "N", "N", "N", "N", "B", "B", "B", "B", "B", "B", "N", "N", "N", "B", "N", "B", "B", "B", "N", "B", "N", "B", "N", "N", "B", "N", "B", "N", "B", "N", "N", "B", "B", "B", "B", "N", "B", "N", "B", "B", "N", "N", "B", "N", "N", "B", "B", "B", "B", "N", "N", "B", "N", "N", "N", "N", "B", "B", "B", "B", "B", "N", "B", "N", "N", "B", "N", "N", "N", "Zr", "N", "Zr", "Zr", "Zr", "Zr", "Zr", "Zr", "Zr", "Zr", "Zr", "Cu", "Cu", "Cu", "Cu", "Cu", "Zr", "Zr", "Zr", "Zr", "Zr", "Zr", "Zr", "Zr", "Zr", "Zr", "Cu", "Cu", "Cu", "Cu", "Cu"], "cartesian_positions_angstrom": [[-0.322, 0.606, -13.781], [-3.336, 6.325, -13.782], [-1.969, 3.493, -13.73], [-4.929, 1.966, -13.688], [-6.301, 5.003, -13.496], [-2.54, 1.222, -11.639], [-0.976, 5.796, -11.65], [-7.398, 2.76, -11.623], [-5.844, 7.241, -11.422], [-4.276, 3.771, -11.336], [-6.394, 4.861, -11.203], [-6.383, 5.41, -9.657], [-2.604, 2.66, -9.604], [-2.513, 6.287, -9.623], [-5.11, 2.714, -9.521], [0.002, 6.28, -9.574], [-5.098, 6.306, -9.556], [-0.006, 2.703, -9.504], [-3.815, 5.545, -9.483], [-6.38, 1.852, -9.545], [-1.277, 1.918, -9.519], [-3.866, 1.902, -9.452], [-1.268, 5.568, -9.299], [-6.386, 4.504, -8.332], [-7.658, 0.012, -8.33], [-2.567, 3.616, -8.319], [-3.838, 0.877, -8.316], [-3.823, 4.522, -8.309], [-1.277, 0.9, -8.331], [-2.544, 0.023, -8.32], [-5.119, 3.627, -8.302], [-6.385, 0.886, -8.306], [-5.118, -0.011, -8.307], [-1.281, 4.495, -8.292], [-7.647, 3.616, -8.304], [-2.558, 2.705, -7.034], [-6.387, 5.421, -7.043], [-5.11, 2.709, -7.017], [-0.005, 6.322, -7.028], [-2.552, 6.328, -7.029], [-5.108, 6.318, -7.017], [-3.831, 5.427, -7.01], [-3.837, 1.807, -7.014], [-6.387, 1.801, -7.018], [-7.661, 2.709, -7.013], [-1.272, 1.812, -7.026], [-1.279, 5.426, -6.986], [-5.112, 3.609, -5.745], [-6.387, 4.516, -5.757], [-7.662, -0.001, -5.75], [-2.555, 3.612, -5.748], [-5.111, -0.004, -5.744], [-3.831, 4.514, -5.747], [-6.386, 0.9, -5.741], [-1.278, 0.902, -5.754], [-2.555, 0.002, -5.746], [-7.659, 3.609, -5.743], [-3.831, 0.902, -5.747], [-1.276, 4.514, -5.738], [-6.388, 5.418, -4.473], [-5.108, 2.71, -4.468], [0.0, 6.324, -4.472], [-6.387, 1.808, -4.465], [-3.835, 5.42, -4.467], [-5.112, 6.322, -4.47], [-2.555, 2.71, -4.474], [-3.833, 1.807, -4.466], [-1.278, 1.805, -4.47], [-2.557, 6.323, -4.471], [-1.277, 5.422, -4.462], [-7.667, 2.709, -4.468], [-1.278, 4.517, -3.194], [-1.278, 0.903, -3.194], [-6.387, 4.517, -3.194], [-6.387, 0.903, -3.194], [-3.832, 4.517, -3.194], [-3.832, 0.903, -3.194], [0.0, 0.0, -3.194], [0.0, 3.613, -3.194], [-5.11, 0.0, -3.194], [-5.11, 3.613, -3.194], [-2.555, 0.0, -3.194], [-2.555, 3.613, -3.194], [0.0, 6.323, -1.916], [0.0, 2.71, -1.916], [-5.11, 6.323, -1.916], [-5.11, 2.71, -1.916], [-2.555, 6.323, -1.916], [-2.555, 2.71, -1.916], [-6.387, 1.807, -1.916], [-6.387, 5.42, -1.916], [-3.832, 1.807, -1.916], [-3.832, 5.42, -1.916], [-1.278, 1.807, -1.916], [-1.278, 5.42, -1.916], [-6.387, 0.903, -0.639], [-6.387, 4.517, -0.639], [-3.832, 0.903, -0.639], [-3.832, 4.517, -0.639], [-1.278, 0.903, -0.639], [-1.278, 4.517, -0.639], [-5.11, 3.613, -0.639], [-5.11, 7.227, -0.639], [-2.555, 3.613, -0.639], [-2.555, 7.227, -0.639], [0.0, 3.613, -0.639], [0.0, 7.227, -0.639], [-5.11, 2.71, 0.639], [-5.11, 6.323, 0.639], [-2.555, 2.71, 0.639], [-2.555, 6.323, 0.639], [-7.665, 2.71, 0.639], [-7.665, 6.323, 0.639], [-3.832, 5.42, 0.639], [-3.832, 1.807, 0.639], [-1.278, 5.42, 0.639], [-1.278, 1.807, 0.639], [-6.387, 5.42, 0.639], [-6.387, 1.807, 0.639], [-3.832, 4.517, 1.916], [-3.832, 0.903, 1.916], [-1.278, 4.517, 1.916], [-1.278, 0.903, 1.916], [-6.387, 4.517, 1.916], [-6.387, 0.903, 1.916], [-2.555, 0.0, 1.916], [-2.555, 3.613, 1.916], [0.0, 0.0, 1.916], [0.0, 3.613, 1.916], [-5.11, 0.0, 1.916], [-5.11, 3.613, 1.916], [-2.555, 6.323, 3.194], [-2.555, 2.71, 3.194], [0.0, 6.323, 3.194], [0.0, 2.71, 3.194], [-5.11, 6.323, 3.194], [-5.11, 2.71, 3.194], [-1.278, 1.807, 3.194], [-1.278, 5.42, 3.194], [-6.387, 1.807, 3.194], [-6.387, 5.42, 3.194], [-3.832, 1.807, 3.194], [-3.832, 5.42, 3.194], [-1.278, 4.516, 4.466], [-6.389, 0.902, 4.467], [-1.28, 0.905, 4.464], [-7.667, 0.002, 4.466], [-3.832, 0.903, 4.464], [-5.109, 0.0, 4.471], [-2.558, 3.616, 4.472], [-7.663, 3.618, 4.472], [-3.834, 4.518, 4.473], [-2.557, -0.001, 4.47], [-6.386, 4.519, 4.473], [-5.11, 3.614, 4.475], [-7.667, 6.322, 5.739], [-2.554, 6.322, 5.746], [-1.276, 1.816, 5.738], [-2.558, 2.712, 5.744], [-1.28, 5.419, 5.744], [-7.66, 2.717, 5.747], [-6.383, 1.812, 5.74], [-5.11, 6.32, 5.749], [-5.111, 2.714, 5.746], [-3.836, 1.808, 5.741], [-6.385, 5.419, 5.759], [-3.833, 5.417, 5.761], [-7.672, 0.006, 6.991], [-1.274, 0.914, 6.998], [-2.555, 0.004, 7.014], [-3.828, 0.897, 7.003], [-5.102, -0.003, 7.019], [-7.661, 3.635, 7.029], [-1.28, 4.524, 7.02], [-6.396, 0.892, 7.013], [-2.557, 3.621, 7.03], [-6.384, 4.524, 7.044], [-3.83, 4.517, 7.045], [-5.111, 3.62, 7.055], [-1.276, 1.84, 8.273], [-3.846, 1.824, 8.266], [-6.391, 1.835, 8.252], [-7.674, 6.319, 8.29], [-2.56, 6.33, 8.303], [-1.289, 5.421, 8.314], [-5.125, 2.661, 8.261], [-7.649, 2.729, 8.313], [-2.552, 2.697, 8.302], [-5.102, 6.325, 8.326], [-6.368, 5.433, 8.346], [-3.821, 5.411, 8.365], [-0.033, 0.131, 9.363], [-5.113, 0.096, 9.502], [-2.571, 0.078, 9.52], [-1.286, 0.895, 9.492], [-7.631, 3.775, 9.588], [-3.877, 0.945, 9.521], [-1.268, 4.493, 9.555], [-2.533, 3.6, 9.582], [-6.438, 0.866, 9.614], [-3.702, 4.559, 9.624], [-6.442, 4.668, 9.661], [-5.105, 3.22, 10.409], [-2.617, 2.918, 11.139], [-0.536, 1.787, 11.316], [-2.355, 5.275, 11.323], [-6.359, 6.227, 11.395], [-3.703, 0.603, 11.665], [-2.868, 2.94, 13.248], [-7.247, 4.116, 13.516], [-1.135, 7.044, 13.577], [-5.9, 1.314, 13.634], [-4.334, 5.72, 13.725], [-5.141, 3.54, 15.328], [-3.404, 0.802, 14.914], [-1.805, 4.789, 15.084], [-0.824, 2.195, 14.968], [-6.68, 6.194, 15.256], [-2.86, 2.766, 16.784], [-1.32, 7.113, 16.746], [-7.462, 4.165, 16.855], [-5.909, 1.298, 16.779], [-4.31, 5.716, 16.816], [-5.081, 3.481, 18.874], [-3.599, 0.607, 18.944], [-2.054, 4.97, 18.919], [-0.601, 2.001, 18.875], [-6.693, 6.398, 18.882], [-7.362, 4.082, 20.413], [-6.106, 1.377, 20.498], [-4.449, 5.672, 20.552], [-2.583, 2.707, 20.679], [-1.284, 7.376, 20.768]]}}], "notes_on_the_results": {"notes": ["in cell 1 the two interfaces together hold much more N than the semiconductor's formula gives, as the search could add and remove atoms; a real contact with less N to draw on could have another barrier", "the search could add or remove atoms at the chemical potentials given, as if from a reservoir, and the interface energy includes what that gained; had the two crystals been their only source, with pure elements left over, the same cells would give 2.54 J/m², or less if those elements reacted in turn"]}, "run_times": ["structure search with the learned potential PET-MAD, 3 runs (133 to 233 atoms): 686 to 1,093 s each on 16 vCPUs (AMD EPYC, Intel Xeon).", "r²SCAN relaxation in our DFT code, 3 runs (133 to 233 atoms): 260 to 1,810 s each on 16 vCPUs (Intel Xeon).", "r²SCAN single point in our DFT code (133 atoms): 334 s on 16 vCPUs (Intel Xeon).", "r²SCAN single point in our DFT code, 2 runs (193 to 233 atoms): 158 to 481 s each on 16 vCPUs (Intel Xeon)."]}